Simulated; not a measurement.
{"formula": "Ga4SnSe7", "space_group": "Pc", "property": "relaxed structure and ground state", "method": {"name": "revPBE+D3", "program": "dft", "in_general": "The crystal is relaxed with density functional theory in a plane-wave PAW code, using revPBE+D3, with spin. That is revPBE, a GGA functional, with the D3(BJ) correction for dispersion forces. DFT starts from a learned potential's guess (PET-MAD or PET-OMat) where that lies near the starting structure, and from the starting structure too where the guess goes far. A few collinear magnetic orders are tried wherever a moment survives, and the relaxation keeps the starting symmetry unless such an order lowers it. All this is at 0 K, for perfectly ordered crystals, without zero-point energy, spin–orbit coupling or a Hubbard U."}, "caution": "Some of these results are doubtful; see the notes after them.", "values": {"volume_Å3_per_atom": 25.82, "density_g_per_cm3": 5.09, "formation_energy_eV_per_atom": -0.547, "band_gap_eV": 1.86, "least_direct_gap_eV": 1.86, "magnetic_order": "none"}, "structure": {"cell": {"a": 7.572, "b": 6.607, "c": 12.933, "beta": 106.74}, "sites": [["Ga", "2a", 0, 0.0629, 0], ["Ga", "2a", 0.2508, 0.4226, 0.5089], ["Ga", "2a", 0.3752, 0.2493, 0.2432], ["Ga", "2a", 0.5045, 0.0749, 0.0018], ["Sn", "2a", 0.8422, 0.3962, 0.1909], ["Se", "2a", 0.088, 0.0658, 0.1967], ["Se", "2a", 0.2102, 0.2444, 0.9186], ["Se", "2a", 0.3857, 0.4036, 0.6981], ["Se", "2a", 0.4947, 0.2727, 0.4414], ["Se", "2a", 0.6176, 0.0563, 0.1979], ["Se", "2a", 0.7272, 0.2733, 0.9466], ["Se", "2a", 0.9493, 0.2813, 0.4393]], "relaxed_in": "revPBE+D3", "starting_structure": "a measured one from the Crystallography Open Database", "before_relaxation": {"space_group": "Pc", "cell": {"a": 7.577, "b": 6.666, "c": 13.023, "beta": 106.68}, "sites": [["Ga", "2a", 0, 0.0616, 0], ["Ga", "2a", 0.2491, 0.4235, 0.5075], ["Ga", "2a", 0.3723, 0.2482, 0.2421], ["Ga", "2a", 0.5039, 0.0732, 0.0023], ["Sn", "2a", 0.8464, 0.3718, 0.1912], ["Se", "2a", 0.09, 0.0601, 0.1941], ["Se", "2a", 0.2121, 0.2449, 0.9241], ["Se", "2a", 0.3688, 0.412, 0.6948], ["Se", "2a", 0.4854, 0.2689, 0.439], ["Se", "2a", 0.6092, 0.056, 0.1958], ["Se", "2a", 0.7288, 0.2666, 0.9505], ["Se", "2a", 0.9546, 0.2755, 0.4351]]}}, "measured": ["Measured at an unlisted temperature: a = 7.577 Å, b = 6.666 Å, c = 13.023 Å and β = 106.68° (Luo et al., Chemistry of Materials, 2014; COD 4001921). The relaxed volume is 1.7% smaller. In the measured cell, the relaxed fractional coordinates put every atom within 0.17 Å of its measured place."], "notes_on_the_results": {"notes": ["Relaxed Ga₄SnSe₇: space group Pc, 24 atoms in the primitive cell, 25.82 Å³ per atom, 5.09 g/cm³", "Neighbours: Ga1, Ga2, Ga3 and Ga4 have 4 Se at 2.37 to 2.47 Å [GaSe₄ tetrahedron, angles 100 to 121°]. Sn has 4 Se at 2.83 to 3.17 Å [SnSe₄, all to one side, with angles of 76 to 151°; 1 more Se at 3.73 Å]. Se1, Se5, Se6 and Se7 have 2 Ga at 2.39 to 2.44 Å (99 to 103° apart) and 1 Sn at 2.83 to 3.17 Å. Se2 and Se4 have 3 Ga at 2.42 to 2.47 Å. Se3 has 2 Ga at 2.37 Å (100° apart). The shortest Ga–Ga distance is 3.62 Å and Ga–Sn 3.66 Å.", "Formation energy: −0.547 eV per atom, from α-Ga (space group Cmce), white Sn (space group I4_1/amd; revPBE+D3 puts this form 96 meV per atom lower than grey Sn) and trigonal Se (space group P3_121).", "D3's coefficients for Sn aren't steady in this crystal. As its lengths go from 85% to 102%, their change moves D3's energy by 18.5 meV per atom, by the program s-dftd3. In our tests of HSE06+D3, crystals in which it moved by over 8 meV per atom typically came out 2% larger in volume than in r²SCAN+rVV10, and others 3% smaller. So this cell and its energy may be false.", "Magnetism: no moments survive from a start with parallel spins.", "Band gap (revPBE+D3): 1.86 eV, direct, at Γ."], "on_the_method": {"caveats": ["D3's coefficients for Sn aren't steady in this crystal. As its lengths go from 85% to 102%, their change moves D3's energy by 18.5 meV per atom, by the program s-dftd3. In our tests of HSE06+D3, crystals in which it moved by over 8 meV per atom typically came out 2% larger in volume than in r²SCAN+rVV10, and others 3% smaller. So this cell and its energy may be false.", "D3's coefficients change steeply with this crystal's size, which may have given it a false cell, energy, modulus or magnetic order."]}}, "run_times": {"this_calculation": ["The learned potential PET-MAD, first guess at the structure, which DFT may not use (24 atoms): 11 s on 4 vCPUs (AMD EPYC).", "revPBE+D3 single point (24 atoms, 18 k-points, spin-polarised): 39 s on 4 vCPUs (AMD EPYC).", "revPBE+D3 single point (24 atoms, 72 k-points): 21 s on 16 vCPUs (AMD EPYC).", "revPBE+D3 relaxation (24 atoms, 18 k-points, 11 steps): 23 s on 16 vCPUs (AMD EPYC).", "revPBE+D3 single point with band energies (24 atoms, 18 k-points, bands at 55 k-points): 30 s on 16 vCPUs (AMD EPYC).", "revPBE+D3 single point with band energies (24 atoms, 18 k-points, bands at 10 k-points): 25 s on 4 vCPUs (AMD EPYC).", "s-dftd3, D3 dispersion energies at several volumes (24 atoms): 1 s on 4 vCPUs (AMD EPYC).", "Together these used 25 vCPU-minutes."]}}